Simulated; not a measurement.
{"formula": "Cu2HgSiS4", "space_group": "I-42m", "property": "refractive index and optical absorption", "method": {"name": "r²SCAN by independent particles, moved to HSE06's gap, without excitons, local fields, phonons or spin–orbit coupling", "program": "dft", "known_error": "In our tests on 54 crystals with direct gaps over 1.2 eV, it missed the refractive index measured below the gap by 3% on average, while Abbe numbers were about a quarter too high, and absorption near the edge was often only half the measured."}, "notes": ["The onsets share the error of HSE06's gap. In our tests on 80 compounds of Cu or Ag, HSE06 missed the measured gap by 0.35 eV on average, and was usually too narrow.", "The remaining notes are on the crystal's structure and ground state.", "r²SCAN puts Cu's and Ag's filled d levels too high, so such a compound's gap is typically 0.6 to 1.1 eV too narrow, and can close."], "caution": "Some of these results are doubtful; see the notes after them.", "values": {"refractive_index_at_long_wavelengths": 2.7, "electronic_permittivity": 7.3, "refractive_index_at_589_nm": 3.0, "refractive_index_at_589_nm_by_polarisation": {"across c": 3.07, "along c": 2.85}, "birefringence_at_long_wavelengths": 0.073, "birefringence_at_589_nm": 0.224, "abbe_number": null, "onset_of_direct_absorption_at_1_per_μm_eV": 1.59, "onset_above_band_gap_eV": 0.03, "onset_of_direct_absorption_at_10_per_μm_eV": 2.64, "direct_absorption_at_589_nm_per_μm": 5.0, "efficiency_of_an_ideal_solar_cell_0.5_μm_thick_by_direct_absorption_percent": 29.5}, "structure": {"cell": {"a": 5.467, "c": 10.276}, "sites": [["Cu", "4d", 0, 0.5, 0.25], ["Hg", "2a", 0, 0, 0], ["Si", "2b", 0, 0, 0.5], ["S", "8i", 0.2167, 0.2167, 0.3692]], "relaxed_in": "r²SCAN", "starting_structure": "a calculated one from the Alexandria database"}, "ground_state": {"method": "r²SCAN", "program": "dft", "energy_above_hull_meV_per_atom": 0, "magnetic_order": "none"}, "notes_on_the_results": {"notes": ["Every transition is moved up by 0.87 eV, which makes the least direct gap 1.56 eV, as in HSE06. That is also its band gap.", "The transition across r²SCAN's least direct gap, at Γ, is allowed: its Kane energy 2|p|²/m is 2.19 eV, as a mean over polarisations (2.1 across c and 2.5 along c). That is summed over the 3 transitions within about 0.03 eV of the lowest.", "The polarisations' onsets lie close together: their spread, from where one reaches 1 per μm to where all do, is 0.02 eV.", "Up to 9 eV, the mean ε₂, smoothed, has peaks of 3.8 at 3.0 eV, 13 at 5.3 eV, 6.9 at 6.7 eV and 8.0 at 8.0 eV.", "Light of 589 nm lies above the direct gap, so the index there is the real part of a complex one, which we haven't tested and which can change fast with the wavelength. The mean index rises by 0.0666 from 656 to 486 nm, for an Abbe number of 30.0, which doesn't count, since the crystal absorbs at or near those wavelengths.", "Sunlight (AM1.5G) offers 26.7 mA/cm² above the band gap of 1.56 eV, of which a film 500 nm thick on a mirror, with no reflection at its front, absorbs 25.3. With only the radiative loss of a perfect absorber with that gap, a film's efficiency would be 29.5%. That is as uncertain as the absorption near the edge.", "The shift exceeds the gap that it corrects, so the strength of the absorption near the edge is uncertain."]}, "run_times": {"this_property": ["HSE06 single point with band energies (8 atoms, 5×5×5 k-mesh, bands at 2 k-points): 29 s on 16 vCPUs (AMD EPYC).", "r²SCAN single point with independent-particle optics, 2 runs (8 atoms, 200 k-points): 13 s (1 k-point for the optics, 12 empty bands) and 2.6 min (31 empty bands) on 4 vCPUs (AMD EPYC).", "Together these used 19 vCPU-minutes."]}}